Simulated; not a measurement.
{"formula": "ReOs3", "space_group": "P6_3/mmc", "property": "electric field gradients and quadrupole couplings", "method": {"name": "r²SCAN", "program": "dft", "known_error": "These runs use's own PAW data, which differ from the ground state's."}, "notes": ["The gradients are for atoms at rest. Vzz is the tensor's principal value of largest size. A coupling is the size of eQVzz/h, for the isotope's tabulated quadrupole moment Q (Stone, IAEA, INDC(NDS)-0833, 2021).", "Spin–orbit coupling is left out, which can move the gradients at and beside Re and Os. In our tests it moved some heavy elements' by next to nothing, and Bi's in Bi₂Se₃ by over half.", "We haven't compared a gradient at Os with measurement, so the known error doesn't cover it."], "caution": "Some of these results are doubtful; see the notes after them.", "structure": {"cell": {"a": 5.493, "c": 4.333}, "sites": [["Re", "2c", "1/3", "2/3", 0.25], ["Os", "6h", 0.8327, 0.6654, 0.25]], "relaxed_in": "r²SCAN", "starting_structure": "a calculated one from the Materials Project"}, "values": {"sites": {"Re": {"Vzz_1e21_V_per_m2": -9.24, "asymmetry": 0.0, "isotope": "187Re", "quadrupole_coupling_size_MHz": 433, "highest_NQR_line_MHz": 130}, "Os": {"Vzz_1e21_V_per_m2": -8.36, "asymmetry": 0.35, "Vzz_axis": "along c", "isotope": "189Os", "quadrupole_coupling_size_MHz": 174, "highest_NQR_line_MHz": 88.7}}}, "ground_state": {"method": "r²SCAN", "program": "dft", "energy_above_hull_meV_per_atom": 0, "magnetic_order": "none"}, "notes_on_the_results": {"notes": ["By Löwdin's projections in the DFT code, Os's d orbitals hold 6.90 electrons, and dxy + dx²−y² − (dxz + dyz)/2 − dz² is +0.02, with z along the axis of Vzz. These counts move charge from anions to cations, so they compare only between sites with like neighbours, and to about 0.03 electron. A positive imbalance makes Vzz more positive, but uneven p orbitals, which aren't counted, often outweigh it.", "At Re, a coarser mesh of k-points may change the gradient by up to a quarter, or by 0.04 × 10²¹ V/m² where it is small."]}, "run_times": {"this_property": ["r²SCAN single point with electric field gradients (8 atoms, 4,275 k-points): 99 s on 4 vCPUs (Intel Xeon).", "r²SCAN single point with electric field gradients on a coarser k-mesh as a check (8 atoms, 2,160 k-points): 30 s on 4 vCPUs (Intel Xeon).", "r²SCAN single point (8 atoms, 972 k-points): 21 s on 4 vCPUs (Intel Xeon).", "Together these used 10 vCPU-minutes."]}}